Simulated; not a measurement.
{"formula": "Rb3IO5", "space_group": "Cmcm", "property": "Bader charges", "method": {"name": "r²SCAN, with Bader's analysis of the density", "program": "our DFT code", "known_error": "In our tests on over 100 crystals, our DFT code's and VASP's mean charges of an element differed by 0.01 e in the median, and by about 0.3 e at most, in perchlorates, where our DFT code's match a calculation with all the electrons."}, "notes": ["A Bader charge is not an oxidation state: in a salt it's usually smaller, and in an alloy it also counts how the atoms share the space.", "Our own script averages the atoms' charges, and gives any maximum of the density on a bond between two like atoms of a non-metal or metalloid to those atoms.", "The values leave out spin–orbit coupling.", "The remaining notes are on the crystal's structure and ground state.", "The gap in r²SCAN is typically 20 to 30% too narrow, by our tests."], "values": {"mean_charges_e": {"Rb": 0.87, "I": 3.42, "O": -1.21}, "mean_basin_volumes_Å3": {"Rb": 25.8, "I": 10.8, "O": 17.4}}, "structure": {"cell": {"a": 9.316, "b": 8.506, "c": 8.829}, "sites": [["Rb", "4c", 0, 0.1969, 0.25], ["Rb", "8e", 0.2679, 0, 0], ["I", "4c", 0, 0.7367, 0.25], ["O", "4c", 0, 0.5214, 0.25], ["O", "8f", 0, 0.164, 0.5661], ["O", "8g", 0.1999, 0.7407, 0.25]], "relaxed_in": "r²SCAN", "starting_structure": "a calculated one from the Materials Project"}, "ground_state": {"method": "r²SCAN", "program": "our DFT code", "energy_above_hull_meV_per_atom": 0, "magnetic_order": "none"}, "notes_on_the_results": {"notes": ["The remaining notes are on the crystal's structure and ground state.", "The crystal's relaxation began in space group Pnna with 36 atoms in the primitive cell, and ended within 0.03 Å of the higher symmetry of space group Cmcm."]}, "run_times": {"this_property": ["Our DFT code, r²SCAN single point with Bader charges (18 atoms, 108 k-points): 25 s on 4 vCPUs (AMD EPYC)."]}}